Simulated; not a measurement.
{"formula": "Na2PuGeS4", "space_group": "P2/m", "property": "refractive index and optical absorption", "method": {"name": "r²SCAN by independent particles, moved to HSE06's gap, without excitons, local fields, phonons or spin–orbit coupling", "program": "our DFT code", "known_error": "We have no test on magnets, and in our tests on 54 other crystals with direct gaps over 1.2 eV, it missed the refractive index measured below the gap by 3% on average."}, "notes": ["Spin–orbit coupling, which is left out, splits a partly filled f shell, and may change the gap and this spectrum markedly.", "The onsets share the error of HSE06's gap. We have no test on such magnets, and in our tests on four magnetic dioxides of actinides HSE06 missed the measured gap by 0.3 eV on average.", "The remaining notes are on the crystal's structure and ground state.", "A partly filled 5f shell has several states in r²SCAN, and a calculation can end in one that is up to 0.1 eV per atom above the lowest, with another gap and another ranking of the magnetic orders.", "r²SCAN puts the filled 5f levels of plutonium too high and the empty ones too low, so the real gap may be much wider than r²SCAN's.", "r²SCAN can choose the wrong magnetic order, or give one to a crystal that really has none."], "caution": "Some of these results are doubtful; see the notes after them.", "structure": {"cell": {"a": 6.868, "b": 3.979, "c": 6.879, "beta": 108.92}, "sites": [["Na", "1a", 0, 0, 0], ["Na", "1e", 0.5, 0.5, 0], ["Pu", "1f", 0, 0.5, 0.5], ["Ge", "1g", 0.5, 0, 0.5], ["S", "2m", 0.2421, 0, 0.7248], ["S", "2n", 0.2547, 0.5, 0.2797]], "relaxed_in": "r²SCAN", "starting_structure": "a calculated one from the Alexandria database"}, "values": {"refractive_index_at_long_wavelengths": 2.85, "electronic_permittivity": 8.13, "refractive_index_at_589_nm": 2.58, "refractive_index_at_589_nm_by_polarisation": {"perpendicular to the bc plane": 2.43, "along c": 2.61, "along b": 2.71}, "birefringence_at_long_wavelengths": 0.74, "birefringence_at_589_nm": 0.282, "abbe_number": null, "onset_of_direct_absorption_at_1_per_μm_eV": 1.05, "onset_above_band_gap_eV": 0.11, "onset_of_direct_absorption_at_10_per_μm_eV": 1.27, "direct_absorption_at_589_nm_per_μm": 5.8, "efficiency_of_an_ideal_solar_cell_0.5_μm_thick_by_direct_absorption_percent": 27.4}, "ground_state": {"method": "r²SCAN", "program": "our DFT code", "energy_above_hull_meV_per_atom": 101, "magnetic_order": "antiferromagnetic"}, "repeats": [{"of": "an absorption spectrum", "report": ["Where the record gives no value, any figure that this repeat has for it isn't a value either.", "Optical spectrum by independent particles, in VASP with r²SCAN, on the structure that r²SCAN relaxed in our DFT code, without excitons, local fields, phonons or spin–orbit coupling. It takes from our DFT code what the highest bands add to ε₁. VASP's own direct gap at our DFT code's k-point is 0.48 eV, against 0.47 in our DFT code. VASP's spectrum is moved to the first run's gaps in HSE06, which weren't repeated here.", "It gives: Kane energy of the transition across the least direct gap, 0.00 eV; photon energy at which absorption reaches 1 per μm, 1.08 eV; height of the onset of absorption above the band gap, 0.14 eV; spread of the onset of absorption between polarisations, 0.08 eV; electronic permittivity by independent particles, 7.93; long-wave birefringence by independent particles, 0.680; limiting solar efficiency of a film 500 nm thick, 26.7%.", "What follows moves so much on a coarser k-mesh that VASP's result doesn't count as converged, and so it is set aside: absorption coefficient at 589 nm, 5.57 per μm (5.14 per μm on the coarser); refractive index at 589 nm, 2.63 (2.68 on the coarser); birefringence at 589 nm, 0.381 (0.178 on the coarser).", "A run of VASP's spectrum on a denser k-mesh didn't finish."]}], "notes_on_the_results": {"notes": ["Every transition is moved up by 0.55 eV, which makes the least direct gap 1.03 eV, as in HSE06. The band gap in HSE06 is 0.94 eV, and without phonons nothing is absorbed between the two.", "The transition across r²SCAN's least direct gap is forbidden or nearly so: its Kane energy 2|p|²/m is under 0.01 eV. The first transition at that point whose mean Kane energy is 1 eV or more lies 2.51 eV higher.", "The polarisations' onsets lie close together: their spread, from where one reaches 1 per μm to where all do, is 0.07 eV.", "Up to 8 eV, the mean ε₂, smoothed by 0.1 eV, has peaks of 5.5 at 1.4 eV, 9.9 at 4.3 eV and 8.8 at 5.9 eV.", "Light of 589 nm lies above the direct gap, so the index there is the real part of a complex one, which we haven't tested and which can change fast with the wavelength. The mean index rises by 0.2721 from 656 to 486 nm, for an Abbe number of 5.8, which doesn't count, since the crystal absorbs at or near those wavelengths.", "Sunlight (AM1.5G) offers 51.4 mA/cm² above the band gap of 0.94 eV, of which a film 500 nm thick on a mirror, with no reflection at its front, absorbs 45.7 by direct transitions. With only the radiative loss of a perfect absorber with that gap, a film's efficiency would be 27.4%. That is as uncertain as the absorption near the edge.", "The shift exceeds the gap that it corrects, so the strength of the absorption near the edge is uncertain. Where that absorption is strong, the index is uncertain too, even at long wavelengths. In a magnet one shift for all transitions is crude, and those within an ion's own shell, which colour many such crystals, are missing. With Pu, spin–orbit coupling could lower the edge by anything from almost nothing to about 1.2 eV, and no value from this spectrum is corrected for that. If p, d or f levels of Pu form a band edge, spin–orbit coupling mixes them, which can brighten a weak or forbidden transition, though not one that parity forbids. r²SCAN misplaces the f levels of Pu, so the transitions from or to them are unreliable.", "The remaining notes are on the crystal's structure and ground state.", "The ground state's moments on plutonium are the spins alone, without the orbital moments that spin–orbit coupling brings. The real moments on plutonium, and their order, may be quite different, or they may vanish."]}, "run_times": {"this_property": ["Our DFT code, HSE06 single point with band energies, 2 runs (16 atoms, 3×3×3 k-mesh, bands at 6 k-points, spin-polarised): 8.0 to 12 min each on 16 vCPUs (Intel Xeon).", "Our DFT code, PBEsol+U single point, 2 runs (16 atoms, 9 k-points, spin-polarised): 11 to 16 s each on 4 vCPUs (Intel Xeon).", "Our DFT code, PBEsol+U search for the lowest filling of the orbitals (16 atoms, 9 k-points, spin-polarised, light settings): 40 s on 4 vCPUs (Intel Xeon).", "Our DFT code, r²SCAN single point with independent-particle optics, 2 runs (16 atoms, 120 k-points, spin-polarised): 59 s (1 k-point for the optics, 44 empty bands) and 18 min (91 empty bands, k·p interpolation between the k-points) on 16 vCPUs (Intel Xeon).", "Together these used 10 vCPU-hours."]}}